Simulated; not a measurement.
{"formula": "Sr5CaAg2", "space_group": "Immm", "property": "plasma frequency and Fermi velocity", "method": {"name": "r²SCAN", "program": "The DFT code and BoltzTraP2 26.3.1", "known_error": "In our tests on 28 metals, its plasma frequencies missed the measured ones by 13% in the median and were mostly too high, most of all in the magnets Fe and FeSn, at 1.7 and 2.6 times the measured."}, "notes": ["BoltzTraP2 interpolated the bands from 2002 irreducible k-points. The sums over the Fermi surface are at 300 K, without spin–orbit coupling. The plasma frequency is Drude's, unscreened. All electrons are taken to have one mean free path λ, which isn't calculated. Correlations that make electrons heavier are left out."], "structure": {"cell": {"a": 4.596, "b": 8.48, "c": 17.752}, "sites": [["Sr", "2a", 0, 0, 0], ["Sr", "8l", 0, 0.2431, 0.3441], ["Ca", "2d", 0.5, 0, 0.5], ["Ag", "4i", 0, 0, 0.1932]], "relaxed_in": "r²SCAN", "starting_structure": "a calculated one from the Alexandria database"}, "values": {"plasma_frequency_eV": 2.73, "rms_fermi_velocity_1e5_m_per_s": 4.02, "resistivity_times_mean_free_path_1e-16_ohm_m2": 27.8, "lowest_plasma_frequency_eV": 2.55, "highest_plasma_frequency_eV": 2.83, "resistivity_times_mean_free_path_along_best_axis_1e-16_ohm_m2": 25.7, "resistivity_times_mean_free_path_along_worst_axis_1e-16_ohm_m2": 31.8}, "ground_state": {"method": "r²SCAN", "program": "dft", "energy_above_hull_meV_per_atom": 60, "magnetic_order": "none"}, "notes_on_the_results": {"notes": ["The plasma frequency is 2.83 eV along b, 2.80 along a and 2.55 along c, with a root mean square of 2.73. On their own k-mesh, these sums have 0.77 states per eV and atom at the Fermi level.", "The resistivity times λ is 25.7 × 10⁻¹⁶ Ω m² along b, 26.7 along a and 31.8 along c, with a harmonic mean of 27.8."]}, "run_times": {"this_property": ["r²SCAN single point with band energies (8 atoms, 135 k-points, bands at 51 k-points): 16 s on 4 vCPUs (AMD EPYC).", "r²SCAN single point with band energies, 10 runs (8 atoms, 135 k-points): from 6 s (bands at 290 k-points) to 67 s (bands at 668 k-points) on 16 vCPUs (AMD EPYC), summing to 3.7 min.", "BoltzTraP2, band interpolation and Boltzmann transport, 5 runs (8 atoms, 6 bands): from 2 s (51 irreducible k-points) to 22 s (2,002 irreducible k-points) on 4 vCPUs (AMD EPYC), summing to 34 s.", "Together these used 62 vCPU-minutes."]}}